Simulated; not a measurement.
{"formula": "V2WMn3", "space_group": "P4/mmm", "property": "orbital make-up of the electronic states", "method": {"name": "r²SCAN, with Löwdin's projections of the states", "program": "our DFT code", "known_error": "In our tests on 61 crystals, our DFT code and VASP agreed within 0.05 eV on a centre and 1 point on a share nine times in ten, but another choice of orbitals often changes a share by 10 to 60% of itself, and typically moves a centre by 0.1 eV, or by 0.3 for an early metal's d and 0.7 for a metal's p."}, "notes": ["Our DFT code projects the states on free atoms' orbitals, made orthogonal by Löwdin's method, and our own script averages over energy, so counts and shares are approximate.", "A shell's centre is the mean energy of the middle 80% of its filled states, over all its element's atoms, and its marks are the means around their 10% and 90% points. Its count includes its share of the bonds, so a formally empty shell has one too.", "Energies are from the Fermi level, and states are counted down to −12 eV, or −17 for V 3d and W 5d. A shell may have gaps between its marks, so its centre is a mean and needn't be a level. Weight in a distant band can pull a mark far out, and the centre too.", "Densities of states are of both spins, and are converged to about 5%, except beside narrow peaks and in dips. Those at the Fermi level are averaged over about 0.1 eV, so beside a steep edge they take in its tail.", "The rest of the states lies in shells that aren't named, such as most elements' outer s, or in no orbital, as between the atoms. Most metals' empty p shells aren't projected on, so their neighbours' counts and shares take in part of that weight.", "These states are calculated without spin–orbit coupling, which would split W 5d.", "The remaining notes are on the crystal's structure and ground state.", "r²SCAN can give a metal moments that are too large, or that the real one lacks, and can choose the wrong order.", "r²SCAN's large moments on V made several metals' volumes over 5% too large in our tests."], "values": {"filled_shells": {"V 3d": {"electrons_per_atom": 3.9, "centre_eV": -2.07, "lower_mark_eV": -3.8, "upper_mark_eV": -0.7}, "W 5d": {"electrons_per_atom": 5.1, "centre_eV": -2.79, "lower_mark_eV": -4.8, "upper_mark_eV": -0.6}, "Mn 3d": {"electrons_per_atom": 5.8, "centre_eV": -2.47, "lower_mark_eV": -4.0, "upper_mark_eV": -0.9}}, "states_at_the_fermi_level_per_eV_per_atom": 0.69, "mean_states_per_eV_per_atom_in_ranges_from_the_fermi_level": {"−1.5 to 0 eV": 0.96, "−0.3 to 0 eV": 0.65, "0 to 0.3 eV": 0.68, "0 to 1.5 eV": 0.89}, "shares_at_the_fermi_level_percent": {"Mn 3d": 37, "W 5d": 24, "V 3d": 21, "the rest": 18}, "states_at_the_fermi_level_per_eV_per_atom_of_its_element": {"V 3d": 0.43, "W 5d": 0.99, "Mn 3d": 0.52}}, "structure": {"cell": {"a": 2.959, "c": 9.135}, "sites": [["V", "2g", 0, 0, 0.3351], ["W", "1a", 0, 0, 0], ["Mn", "1d", 0.5, 0.5, 0.5], ["Mn", "2h", 0.5, 0.5, 0.1755]], "relaxed_in": "r²SCAN", "starting_structure": "a calculated one from the Alexandria database"}, "ground_state": {"method": "r²SCAN", "program": "our DFT code", "energy_above_hull_meV_per_atom": 105, "magnetic_order": "ferrimagnetic"}, "notes_on_the_results": {"notes": ["Within 1.5 eV of the Fermi level the density of states, per eV and atom and averaged over about 0.1 eV, is highest (1.63) at the upper end of that range. Within 1.5 eV of the Fermi level it is lowest (0.48) at +0.45 eV."]}, "run_times": {"this_property": ["Our DFT code, r²SCAN single point with density of states (6 atoms, 576 k-points, 3,872-point k-mesh for the density of states, spin-polarised): 35 s on 16 vCPUs (Intel Xeon)."]}}